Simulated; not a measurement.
{"formula": "Au2In2SeS3", "space_group": "C2", "property": "relaxed structure and formation energy", "method": {"name": "r²SCAN+rVV10", "program": "our DFT code"}, "notes": ["DFT took every step of the relaxation. No distortion of lower symmetry was looked for, except any that an order of spins or orbitals brings, so the crystal may be unstable against one.", "The values with spin–orbit coupling rest on a further run, with no atom moved. All the others leave it out. In our tests on six compounds, our DFT code and VASP differed by 0.01 eV per atom on average in the coupling's effect on the formation energy.", "The hull is built from a list of measured and predicted phases of these elements, in the same method. Most of those were relaxed by a learned potential and then loosely by DFT, which in a few left the potential's cell as it was.", "In our tests the cohesive energies of 22 transition metals missed by 0.4 eV per atom on average, and a compound carries its elements' errors in proportion.", "A label such as S1 counts that element's sites, in the structure's order.", "The formation energy is relative to fcc Au, fcc In, trigonal Se and orthorhombic S₈.", "Our list of phases has no other structure of this formula, so none was compared.", "The gap in r²SCAN+rVV10 is typically 20 to 30% too narrow, by our tests."], "caution": "Some of these results are doubtful; see the notes after them.", "values": {"formation_energy_eV_per_atom": -0.377, "energy_above_hull_meV_per_atom": 128, "cohesive_energy_eV_per_atom": 3.48, "band_gap_eV": 1.16, "gap_is_direct": false, "least_direct_gap_eV": 1.23, "density_g_per_cm3": 6.73, "volume_Å3_per_atom": 24.65, "magnetic_order": "none", "formation_energy_with_spin_orbit_eV_per_atom": -0.365, "band_gap_with_spin_orbit_eV": 1.09, "least_direct_gap_with_spin_orbit_eV": 1.21, "dimensions_of_bonding": 3, "is_polar": true, "nearest_neighbours_Å": {"Au–S": 2.32, "In–S": 2.48, "In–Se": 2.57}, "neighbours": {"Au": "3 S (1 at 2.32, 1 at 2.37 and 1 at 2.90 Å, the nearest two 141° apart) and 1 Se at 2.90 Å [AuS₃Se, with angles of 83 to 141°]", "In": "3 S (1 at 2.48, 1 at 2.51 and 1 at 2.53 Å) and 1 Se at 2.57 Å [InS₃Se tetrahedron, angles 103 to 116°]", "Se": "2 In at 2.57 Å (105° apart) and 2 Au at 2.90 Å", "S1": "2 Au at 2.37 Å and 2 In at 2.53 Å", "S2": "2 Au at 2.32 and 2.90 Å and 2 In at 2.48 and 2.51 Å"}, "shortest_distances_of_other_pairs_Å": {"Au–In": 3.48, "Au–Au": 3.87}, "lowest_mixture_of_other_formulas": [{"formula": "In2S3", "space_group": "I4_1/amd", "share_of_atoms": 0.625, "formation_energy_eV_per_atom": -0.772, "structure_is_from": "the Materials Project"}, {"formula": "AuSe", "space_group": "C2/m", "share_of_atoms": 0.25, "formation_energy_eV_per_atom": -0.088, "structure_is_from": "the Materials Project"}, {"formula": "Au", "share_of_atoms": 0.125}], "energy_above_that_mixture_meV_per_atom": 128, "lower_form_from_a_second_start": {"space_group": "C2", "cell": {"a": 12.415, "b": 5.937, "c": 6.03, "beta": 118.42}, "sites": [["Au", "4c", 0.1312, 0, 0.7053], ["In", "4c", 0.1334, 0.5184, 0.3488], ["Se", "2a", 0, 0.792, 0], ["S", "2b", 0, 0.3035, 0.5], ["S", "4c", 0.2667, 0.706, 0.7668]]}}, "structure": {"cell": {"a": 12.484, "b": 5.946, "c": 5.849, "beta": 114.72}, "sites": [["Au", "4c", 0.1312, 0, 0.9059], ["In", "4c", 0.1256, 0.3712, 0.3599], ["Se", "2a", 0, 0.6356, 0], ["S", "2b", 0, 0.1223, 0.5], ["S", "4c", 0.2278, 0.6382, 0.7169]], "relaxed_in": "r²SCAN+rVV10", "before_relaxation": {"source": "a calculated one from the Open Quantum Materials Database", "space_group": "C2", "cell": {"a": 13.085, "b": 5.909, "c": 5.907, "beta": 115.89}, "sites": [["Au", "4c", 0.1369, 0, 0.863], ["In", "4c", 0.1251, 0.4675, 0.3729], ["Se", "2a", 0, 0.7335, 0], ["S", "2b", 0, 0.2218, 0.5], ["S", "4c", 0.2491, 0.7149, 0.7442]]}}, "notes_on_the_results": {"notes": ["The crystal's relaxation moved far from the starting structure.", "Through its 1 Se and 3 S, Au shares corners with 4 Au (Au–Se/S–Au 83 to 144°) and 8 In. Through its 1 Se and 3 S, In shares corners with 8 Au and 4 In (In–Se/S–In 105 to 111°).", "Started from a learned potential's guess instead, DFT relaxes the crystal into another form, with space group C2 and 24.43 Å³ per atom, which is 34 meV per atom lower, and which the energy above the hull doesn't count.", "Neighbours in that form: Au has 3 S (1 at 2.33, 1 at 2.35 and 1 at 3.06 Å, the nearest two 158° apart), 1 Au at 3.01 Å, 1 In at 3.09 Å and 1 Se at 3.18 Å [AuS₃Se, with angles of 69 to 158°]. In has 3 S (1 at 2.51, 1 at 2.52 and 1 at 2.58 Å), 1 Se at 2.55 Å and 1 Au at 3.09 Å [InS₃Se tetrahedron, angles 95 to 117°]. Se has 2 In at 2.55 Å (101° apart) and 2 Au at 3.18 Å. S1 has 2 Au at 2.35 Å and 2 In at 2.58 Å. S2 has 2 Au at 2.33 and 3.06 Å and 2 In at 2.51 and 2.52 Å. The shortest In–In distance is 3.92 Å.", "The other values and the later notes are of the crystal, and not of that form.", "No moments survive from a start with parallel spins.", "The band gap is indirect, from a point near k = (0.22, 0.38, −0.33) to Γ. The least direct gap lies at Γ. Here k is in the reciprocal axes of the conventional cell."], "on_the_method": {"known_error": "On compounds with a large volume per atom in our tests, it missed measured formation enthalpies by 0.06 eV per atom and volumes by 1.7% on average. Its competing phases and elements may have used any of our builds. Put on one zero, their energies agreed within 0.13 meV per atom in nine of ten, but about one magnetic run in fifty ended in another state."}}, "run_times": {"relaxation_and_ground_state": ["The learned potential PET-MAD, first guess at the structure, which DFT may not use (8 atoms): 18 s on 4 vCPUs (AMD EPYC).", "Our DFT code, r²SCAN+rVV10 single point, 5 runs (8 atoms): from 9 s (32 k-points) to 29 s (200 k-points) on 4 vCPUs (AMD EPYC), summing to 98 s.", "Our DFT code, r²SCAN+rVV10 relaxation, 2 runs (8 atoms, 48 k-points): 23 s (5 steps) and 40 s (9 steps) on 4 vCPUs (AMD EPYC).", "Our DFT code, r²SCAN+rVV10 relaxation (8 atoms, 75 k-points, 10 steps): 18 s on 16 vCPUs (AMD EPYC).", "Our DFT code, r²SCAN+rVV10 single point with band energies (8 atoms, 48 k-points, bands at 104 k-points): 10 s on 16 vCPUs (AMD EPYC).", "Our DFT code, r²SCAN+rVV10 single point with band energies, 2 runs (8 atoms, 48 k-points): 13 s (bands at 27 k-points) and 19 s (bands at 58 k-points) on 4 vCPUs (AMD EPYC).", "Our DFT code, r²SCAN+rVV10+SOC single point with band energies (8 atoms, 32 k-points, bands at 13 k-points): 11 s on 16 vCPUs (AMD EPYC).", "Together these used 24 vCPU-minutes."]}}